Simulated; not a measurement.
{"formula": "Fe10GaAl5", "space_group": "I422", "property": "magnetocrystalline anisotropy and orbital moments", "method": {"name": "r²SCAN with spin–orbit coupling, in the projected form, by second variation, summed by tetrahedra, without the spins' canting", "program": "dft", "known_error": "On 20 ferromagnetic metals in our tests, given their measured structures and orders, it had the measured easy direction for 16 and the anisotropy constant within a factor of two for 10, but another order can reverse its sign. r²SCAN has no unique form for spins that can tilt. On 60 random magnets with small cells, in the DFT code but with smearing, older PAW data and coarser k-meshes, the spin–orbit part in its multicollinear form, which we trust less, differed from the projected form's by a median of 21%, and had the other sign for 6."}, "notes": ["These values belong to the calculated collinear order, which may well not be the real one, and another order would have others.", "The anisotropy field is 2K/M, the magnetic hardness is √(K/μ₀M²), and the bound on the energy product is for a coercivity as large as that field.", "The anisotropy is for 0 K, and includes the dipolar energy. We haven't tested the orbital moments against measurements.", "An element's sites are numbered as they come in the structure.", "The remaining notes are on the crystal's structure and ground state.", "r²SCAN puts the magnetic metals Cr, Fe and Co too low in energy beside many of their compounds, so one that has been made can seem unstable, most of all where that element is among its competing phases.", "r²SCAN can give a metal moments that are too large, or that the real one lacks, and can choose the wrong order."], "caution": "The crystal's structure or ground state is in some doubt; see the notes after the results.", "values": {"anisotropy_constant_MJ_per_m3": 0.22, "anisotropy_energy_meV_per_magnetic_atom": 0.028, "easy_axis": "c", "direction_is_clear_of_the_k_point_error": true, "anisotropy_field_T": 0.4, "magnetic_hardness_parameter": 0.38, "bound_on_the_energy_product_kJ_per_m3": 315, "spin_magnetisation_T": 1.38, "orbital_moments_μB": {"spins along c": {"Fe1": 0.063, "Fe2": 0.076, "Ga": -0.004, "Al1": -0.004, "Al2": -0.002}, "spins along a": {"Fe1": 0.064, "Fe2": 0.073, "Ga": -0.002, "Al1": -0.002, "Al2": -0.002}}}, "structure": {"cell": {"a": 9.306, "c": 4.665}, "sites": [["Fe", "4c", 0, 0.5, 0], ["Fe", "16k", 0.0706, 0.236, 0.2481], ["Ga", "2a", 0, 0, 0], ["Al", "2b", 0, 0, 0.5], ["Al", "8j", 0.1722, 0.6722, 0.25]], "relaxed_in": "r²SCAN", "starting_structure": "a calculated one from the Alexandria database"}, "ground_state": {"method": "r²SCAN", "program": "dft", "energy_above_hull_meV_per_atom": 133, "magnetic_order": "ferromagnetic", "kind_of_order_is_decided_in_this_method": false}, "notes_on_the_results": {"notes": ["Spin–orbit coupling is added to the collinear state by second variation. In r²SCAN the spin moments within atomic spheres are Fe1 2.69, Fe2 2.59, Ga −0.07, Al1 −0.08, Al2 −0.13 μB.", "The easy axis is c. Spins at right angles to it, along a, cost 0.0280 meV per magnetic atom more, so K = 0.222 MJ/m³, to within about 0.020 from the k-points and how they are summed.", "In meV per magnetic atom, the energy along a less that along c is made of +0.0161 from spin–orbit coupling in second variation with smearing, −0.0013 from removing the smearing and +0.0132 from the dipolar fields between the atoms (without a sample's shape). Half the change in each element's spin–orbit energy is Fe +0.0113, Ga +0.0040, Al −0.0001. That splits what two elements cause together equally between them, and would add up to the first part if second order were exact.", "Orbital moments are means over a site's atoms, projected on orthogonalised (Löwdin) atomic orbitals, in second variation, and positive where parallel to the atom's spin.", "The dipolar part is summed over the spin density of the run without spin–orbit coupling. It leaves out each atom's field on itself, taking an atom to be all the points that lie nearest to it. With touching spheres as the atoms, it would be +0.0127 meV per magnetic atom, in place of +0.0132.", "In its projected form, r²SCAN sees the spin density only along the direction that is being tested, so a tilt of the spins away from that direction has no exchange field. Symmetry lets the spins cant when they lie along some of these directions. The projected form leaves out the energy of that canting, which can exceed the whole anisotropy, and reverse its sign.", "The finest k-mesh has 1,536 points. The directions' energies are summed on it by tetrahedra, which have no smearing but converge more slowly with the k-mesh. The density, the spin and orbital moments and the elements' shares have a Gaussian smearing of 0.1 eV. The PAW data and the cutoff, of 561 eV, are the defaults of the DFT code.", "The remaining notes are on the crystal's structure and ground state.", "The magnetic order is undecided, since the lowest states are too close to rank with confidence."]}, "run_times": {"this_property": ["r²SCAN single point (16 atoms, 192 k-points, spin-polarised): 51 s on 4 vCPUs (Intel Xeon).", "NumPy and SciPy, dipolar sum over the spin density: 14 s on 4 vCPUs (Intel Xeon).", "r²SCAN single point with force-theorem magnetic anisotropy, continued from the converged state (16 atoms, 192 k-points, 1,536-point k-mesh for the non-self-consistent bands, spin-polarised): 9.1 min on 4 vCPUs (Intel Xeon).", "Together these used 41 vCPU-minutes."]}}